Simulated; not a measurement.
{"material": "amorphous Ti₀.₆Be₀.₄O₁.₁₆N₀.₂₉ on 4H-SiC", "family": "amorphous insulators on GaN and silicon carbide", "design": {"channel": "4H-SiC", "host": "Ti", "guest": "Be", "share": 0.4, "nitrogen": 0.2}, "what": "one periodic stack of amorphous Ti₀.₆Be₀.₄O₁.₁₆N₀.₂₉ and 4H-SiC(0001), with two interfaces", "formula": "Be18Ti27C120H24N16O60Si120", "method": "Quenched from the melt with the learned potential PET-MAD, and partly relaxed in r²SCAN with the channel's inner planes held. The barriers use this stack's line-up, HSE06 edges for the channel, and dielectric-dependent PBE0 edges for the vibrating glass. The channel is two mirrored halves, whose backs are capped with hydrogen and face each other across a gap.", "check_against_measurements": {"summary": "Barriers for holes were compared with 18 photoemission values from three groups, mostly of simple oxides on GaN. A change of insulator within one group's values was 0.63 eV off, against 1.03 eV for predicting no change, but among the metal oxides alone it was hardly better than predicting no change. Barriers for electrons failed the same check (1.6 eV off, no better than no change), and oxynitrides, the interface's own dipole and the other properties are unchecked.", "properties": {"barrier for holes": {"bar": "missed, with an error in a change of 0.63 eV, where 0.5 was allowed and predicting no change gives 1.03", "least_change_taken_as_resolved": "0.65 eV"}}, "failed": {"barrier for electrons": "an error in a change of 1.63 eV, against a bar of 0.50 and 1.60 for predicting no change"}}, "known_limit": "Against 12 measured cases on GaN and SiC, ten of this method's conduction edges were within about 0.8 eV, as often high as low. MgO's was about 3 eV too low, and that of an oxide of Al and Ti 1.5 eV too high. So a change in the barrier for electrons between insulators was no better than predicting none.", "caveats": ["By our own rule, a cell is partly crystallised if its cations' strongest Bragg peak is over half a perfect crystal's. Glassy ones have 0.15 to 0.4 of it, and some lie between.", "The hybrid's gaps of these glasses can miss those of real films by about 2 eV either way. Silica's is 9.9 eV against a measured 8.9 (Afanas'ev and Stesmans, 2000), and MgO's barriers on GaN are 2.3 eV for holes and 0.1 for electrons, against a measured 1.2 and 2.8 (Supardan and colleagues, 2019)."], "quench_ps": 13.8, "partly_crystallised": false, "strongest_bragg_peak_of_the_cations": 0.285, "barriers_ev": {"electrons": -0.813, "holes": 1.381}, "r2scan_gap_at_one_k_point_ev": 1.824, "largest_force_left_ev_angstrom": 0.135, "structure_from_learned_potential": {"lattice_angstrom": [[9.228, 5.328, 0.0], [-9.228, 5.328, 0.0], [0.0, 0.0, 42.867]], "sites_fractional": [["Si", 0.9917, 0.4945, 0.6406], ["Si", 0.1622, 0.8279, 0.6373], ["Si", 0.9993, 0.0015, 0.6386], ["Si", 0.1634, 0.331, 0.6383], ["Si", 0.3272, 0.6611, 0.6393], ["Si", 0.3289, 0.1622, 0.6394], ["Si", 0.4925, 0.497, 0.6399], ["Si", 0.6653, 0.834, 0.6383], ["Si", 0.4942, 0.9932, 0.6404], ["Si", 0.6582, 0.3256, 0.6418], ["Si", 0.8301, 0.6635, 0.6384], ["Si", 0.8302, 0.1638, 0.6424], ["C", 0.1606, 0.6599, 0.6245], ["C", 0.3308, 0.9961, 0.6243], ["C", 0.165, 0.1656, 0.6238], ["C", 0.3285, 0.4972, 0.624], ["C", 0.4958, 0.8287, 0.625], ["C", 0.4962, 0.331, 0.6257], ["C", 0.6628, 0.6649, 0.6249], ["C", 0.8316, 0.9999, 0.6249], ["C", 0.6625, 0.1616, 0.6264], ["C", 0.8263, 0.4939, 0.6252], ["C", 0.9964, 0.8326, 0.6241], ["C", 0.9947, 0.3301, 0.6256], ["Si", 0.1653, 0.6649, 0.5806], ["Si", 0.3335, 0.9997, 0.5805], ["Si", 0.1666, 0.1666, 0.5803], ["Si", 0.3325, 0.4995, 0.5804], ["Si", 0.4992, 0.8326, 0.5807], ["Si", 0.4996, 0.333, 0.5812], ["Si", 0.6659, 0.6663, 0.5807], ["Si", 0.8331, 0.0005, 0.5807], ["Si", 0.6661, 0.1659, 0.5816], ["Si", 0.8318, 0.4983, 0.581], ["Si", 0.9993, 0.8335, 0.5803], ["Si", 0.9985, 0.3328, 0.5812], ["C", 0.1667, 0.5, 0.566], ["C", 0.3333, 0.8333, 0.566], ["C", 0.1667, 1.0, 0.566], ["C", 0.3333, 0.3333, 0.566], ["C", 0.5, 0.6667, 0.566], ["C", 0.5, 0.1667, 0.566], ["C", 0.6667, 0.5, 0.566], ["C", 0.8333, 0.8333, 0.566], ["C", 0.6667, 1.0, 0.566], ["C", 0.8333, 0.3333, 0.566], ["C", 0.0, 0.6667, 0.566], ["C", 0.0, 0.1667, 0.566], ["Si", 0.1667, 0.5, 0.5218], ["Si", 0.3333, 0.8333, 0.5218], ["Si", 0.1667, 1.0, 0.5218], ["Si", 0.3333, 0.3333, 0.5218], ["Si", 0.5, 0.6667, 0.5218], ["Si", 0.5, 0.1667, 0.5218], ["Si", 0.6667, 0.5, 0.5218], ["Si", 0.8333, 0.8333, 0.5218], ["Si", 0.6667, 1.0, 0.5218], ["Si", 0.8333, 0.3333, 0.5218], ["Si", 0.0, 0.6667, 0.5218], ["Si", 0.0, 0.1667, 0.5218], ["C", 0.1667, 0.6667, 0.5071], ["C", 0.3333, 0.0, 0.5071], ["C", 0.1667, 0.1667, 0.5071], ["C", 0.3333, 0.5, 0.5071], ["C", 0.5, 0.8333, 0.5071], ["C", 0.5, 0.3333, 0.5071], ["C", 0.6667, 0.6667, 0.5071], ["C", 0.8333, 0.0, 0.5071], ["C", 0.6667, 0.1667, 0.5071], ["C", 0.8333, 0.5, 0.5071], ["C", 0.0, 0.8333, 0.5071], ["C", 0.0, 0.3333, 0.5071], ["Si", 0.1667, 0.6667, 0.4631], ["Si", 0.3333, 0.0, 0.4631], ["Si", 0.1667, 0.1667, 0.4631], ["Si", 0.3333, 0.5, 0.4631], ["Si", 0.5, 0.8333, 0.4631], ["Si", 0.5, 0.3333, 0.4631], ["Si", 0.6667, 0.6667, 0.4631], ["Si", 0.8333, 0.0, 0.4631], ["Si", 0.6667, 0.1667, 0.4631], ["Si", 0.8333, 0.5, 0.4631], ["Si", 0.0, 0.8333, 0.4631], ["Si", 0.0, 0.3333, 0.4631], ["C", 1.0, 0.5, 0.4485], ["C", 0.1667, 0.8333, 0.4485], ["C", 0.0, 0.0, 0.4485], ["C", 0.1667, 0.3333, 0.4485], ["C", 0.3333, 0.6667, 0.4485], ["C", 0.3333, 0.1667, 0.4485], ["C", 0.5, 0.5, 0.4485], ["C", 0.6667, 0.8333, 0.4485], ["C", 0.5, 1.0, 0.4485], ["C", 0.6667, 0.3333, 0.4485], ["C", 0.8333, 0.6667, 0.4485], ["C", 0.8333, 0.1667, 0.4485], ["Si", 1.0, 0.5, 0.4043], ["Si", 0.1667, 0.8333, 0.4043], ["Si", 0.0, 0.0, 0.4043], ["Si", 0.1667, 0.3333, 0.4043], ["Si", 0.3333, 0.6667, 0.4043], ["Si", 0.3333, 0.1667, 0.4043], ["Si", 0.5, 0.5, 0.4043], ["Si", 0.6667, 0.8333, 0.4043], ["Si", 0.5, 1.0, 0.4043], ["Si", 0.6667, 0.3333, 0.4043], ["Si", 0.8333, 0.6667, 0.4043], ["Si", 0.8333, 0.1667, 0.4043], ["C", 0.1667, 0.6667, 0.3896], ["C", 0.3333, 0.0, 0.3896], ["C", 0.1667, 0.1667, 0.3896], ["C", 0.3333, 0.5, 0.3896], ["C", 0.5, 0.8333, 0.3896], ["C", 0.5, 0.3333, 0.3896], ["C", 0.6667, 0.6667, 0.3896], ["C", 0.8333, 0.0, 0.3896], ["C", 0.6667, 0.1667, 0.3896], ["C", 0.8333, 0.5, 0.3896], ["C", 0.0, 0.8333, 0.3896], ["C", 0.0, 0.3333, 0.3896], ["H", 0.1667, 0.6667, 0.3647], ["H", 0.3333, 0.0, 0.3647], ["H", 0.1667, 0.1667, 0.3647], ["H", 0.3333, 0.5, 0.3647], ["H", 0.5, 0.8333, 0.3647], ["H", 0.5, 0.3333, 0.3647], ["H", 0.6667, 0.6667, 0.3647], ["H", 0.8333, 0.0, 0.3647], ["H", 0.6667, 0.1667, 0.3647], ["H", 0.8333, 0.5, 0.3647], ["H", 0.0, 0.8333, 0.3647], ["H", 0.0, 0.3333, 0.3647], ["Si", 0.0062, 0.5053, 0.0001], ["Si", 0.1753, 0.8389, 0.0], ["Si", 0.0045, 1.0, 0.9997], ["Si", 0.1612, 0.3317, 0.9995], ["Si", 0.3352, 0.6716, 0.999], ["Si", 0.3358, 0.1759, 0.9991], ["Si", 0.5063, 0.5056, 0.9985], ["Si", 0.669, 0.8341, 0.0001], ["Si", 0.5049, 0.009, 0.001], ["Si", 0.6695, 0.3405, 0.9997], ["Si", 0.8376, 0.6718, 0.0001], ["Si", 0.8365, 0.1753, 0.0002], ["C", 0.171, 0.6717, 0.0151], ["C", 0.3376, 0.0082, 0.0146], ["C", 0.1673, 0.1692, 0.0145], ["C", 0.334, 0.501, 0.0121], ["C", 0.503, 0.8384, 0.0138], ["C", 0.5026, 0.3389, 0.0143], ["C", 0.6693, 0.6692, 0.0153], ["C", 0.8369, 0.0046, 0.0128], ["C", 0.6705, 0.1729, 0.0155], ["C", 0.8369, 0.5045, 0.0141], ["C", 0.0054, 0.8362, 0.0149], ["C", 0.0016, 0.3367, 0.0157], ["Si", 0.1673, 0.6675, 0.0587], ["Si", 0.334, 0.0016, 0.0586], ["Si", 0.1667, 0.167, 0.0586], ["Si", 0.3333, 0.4999, 0.0577], ["Si", 0.5003, 0.8341, 0.0584], ["Si", 0.5005, 0.3344, 0.0584], ["Si", 0.6669, 0.6666, 0.0588], ["Si", 0.8341, 0.0009, 0.0581], ["Si", 0.6674, 0.1679, 0.059], ["Si", 0.8338, 0.5007, 0.0584], ["Si", 0.001, 0.8337, 0.0587], ["Si", 0.0002, 0.3337, 0.059], ["C", 0.1667, 0.5, 0.0733], ["C", 0.3333, 0.8333, 0.0733], ["C", 0.1667, 1.0, 0.0733], ["C", 0.3333, 0.3333, 0.0733], ["C", 0.5, 0.6667, 0.0733], ["C", 0.5, 0.1667, 0.0733], ["C", 0.6667, 0.5, 0.0733], ["C", 0.8333, 0.8333, 0.0733], ["C", 0.6667, 1.0, 0.0733], ["C", 0.8333, 0.3333, 0.0733], ["C", 0.0, 0.6667, 0.0733], ["C", 0.0, 0.1667, 0.0733], ["Si", 0.1667, 0.5, 0.1175], ["Si", 0.3333, 0.8333, 0.1175], ["Si", 0.1667, 1.0, 0.1175], ["Si", 0.3333, 0.3333, 0.1175], ["Si", 0.5, 0.6667, 0.1175], ["Si", 0.5, 0.1667, 0.1175], ["Si", 0.6667, 0.5, 0.1175], ["Si", 0.8333, 0.8333, 0.1175], ["Si", 0.6667, 1.0, 0.1175], ["Si", 0.8333, 0.3333, 0.1175], ["Si", 0.0, 0.6667, 0.1175], ["Si", 0.0, 0.1667, 0.1175], ["C", 0.1667, 0.6667, 0.1322], ["C", 0.3333, 0.0, 0.1322], ["C", 0.1667, 0.1667, 0.1322], ["C", 0.3333, 0.5, 0.1322], ["C", 0.5, 0.8333, 0.1322], ["C", 0.5, 0.3333, 0.1322], ["C", 0.6667, 0.6667, 0.1322], ["C", 0.8333, 0.0, 0.1322], ["C", 0.6667, 0.1667, 0.1322], ["C", 0.8333, 0.5, 0.1322], ["C", 0.0, 0.8333, 0.1322], ["C", 0.0, 0.3333, 0.1322], ["Si", 0.1667, 0.6667, 0.1762], ["Si", 0.3333, 0.0, 0.1762], ["Si", 0.1667, 0.1667, 0.1762], ["Si", 0.3333, 0.5, 0.1762], ["Si", 0.5, 0.8333, 0.1762], ["Si", 0.5, 0.3333, 0.1762], ["Si", 0.6667, 0.6667, 0.1762], ["Si", 0.8333, 0.0, 0.1762], ["Si", 0.6667, 0.1667, 0.1762], ["Si", 0.8333, 0.5, 0.1762], ["Si", 0.0, 0.8333, 0.1762], ["Si", 0.0, 0.3333, 0.1762], ["C", 1.0, 0.5, 0.1908], ["C", 0.1667, 0.8333, 0.1908], ["C", 0.0, 0.0, 0.1908], ["C", 0.1667, 0.3333, 0.1908], ["C", 0.3333, 0.6667, 0.1908], ["C", 0.3333, 0.1667, 0.1908], ["C", 0.5, 0.5, 0.1908], ["C", 0.6667, 0.8333, 0.1908], ["C", 0.5, 1.0, 0.1908], ["C", 0.6667, 0.3333, 0.1908], ["C", 0.8333, 0.6667, 0.1908], ["C", 0.8333, 0.1667, 0.1908], ["Si", 1.0, 0.5, 0.2349], ["Si", 0.1667, 0.8333, 0.2349], ["Si", 0.0, 0.0, 0.2349], ["Si", 0.1667, 0.3333, 0.2349], ["Si", 0.3333, 0.6667, 0.2349], ["Si", 0.3333, 0.1667, 0.2349], ["Si", 0.5, 0.5, 0.2349], ["Si", 0.6667, 0.8333, 0.2349], ["Si", 0.5, 1.0, 0.2349], ["Si", 0.6667, 0.3333, 0.2349], ["Si", 0.8333, 0.6667, 0.2349], ["Si", 0.8333, 0.1667, 0.2349], ["C", 0.1667, 0.6667, 0.2497], ["C", 0.3333, 0.0, 0.2497], ["C", 0.1667, 0.1667, 0.2497], ["C", 0.3333, 0.5, 0.2497], ["C", 0.5, 0.8333, 0.2497], ["C", 0.5, 0.3333, 0.2497], ["C", 0.6667, 0.6667, 0.2497], ["C", 0.8333, 0.0, 0.2497], ["C", 0.6667, 0.1667, 0.2497], ["C", 0.8333, 0.5, 0.2497], ["C", 0.0, 0.8333, 0.2497], ["C", 0.0, 0.3333, 0.2497], ["H", 0.1667, 0.6667, 0.2746], ["H", 0.3333, 0.0, 0.2746], ["H", 0.1667, 0.1667, 0.2746], ["H", 0.3333, 0.5, 0.2746], ["H", 0.5, 0.8333, 0.2746], ["H", 0.5, 0.3333, 0.2746], ["H", 0.6667, 0.6667, 0.2746], ["H", 0.8333, 0.0, 0.2746], ["H", 0.6667, 0.1667, 0.2746], ["H", 0.8333, 0.5, 0.2746], ["H", 0.0, 0.8333, 0.2746], ["H", 0.0, 0.3333, 0.2746], ["N", 0.1471, 0.8113, 0.6771], ["Ti", 0.6568, 0.6597, 0.6943], ["O", 0.8612, 0.5146, 0.8818], ["O", 0.6733, 0.6668, 0.793], ["O", 0.8782, 0.2699, 0.7418], ["O", 0.8009, 0.9923, 0.8438], ["O", 0.6048, 0.5262, 0.9048], ["O", 0.6462, 0.3034, 0.6799], ["O", 0.515, 0.7511, 0.8432], ["O", 0.9275, 0.9033, 0.7972], ["O", 0.678, 0.4001, 0.7812], ["N", 0.2769, 0.2979, 0.904], ["O", 0.7555, 0.9698, 0.7343], ["Be", 0.4588, 0.0548, 0.8798], ["Ti", 0.4553, 0.3366, 0.9266], ["Ti", 0.4998, 0.8246, 0.883], ["O", 0.0028, 0.3772, 0.9104], ["O", 0.6769, 0.8419, 0.6779], ["Ti", 0.2068, 0.2935, 0.7498], ["O", 0.5569, 0.0086, 0.8583], ["O", 0.3299, 0.6343, 0.897], ["Ti", 0.691, 0.6927, 0.9359], ["O", 0.869, 0.7792, 0.9058], ["O", 0.4829, 0.9682, 0.6786], ["Ti", 0.7797, 0.1751, 0.8331], ["Ti", 0.0599, 0.4064, 0.8146], ["Be", 0.0204, 0.1824, 0.6914], ["Ti", 0.616, 0.8031, 0.7602], ["Ti", 0.3597, 0.0336, 0.9354], ["N", 0.3534, 0.0696, 0.8508], ["O", 0.0828, 0.0581, 0.8543], ["Be", 0.3724, 0.6959, 0.8215], ["Be", 0.8836, 0.1286, 0.7423], ["O", 0.7983, 0.7502, 0.8499], ["Be", 0.7791, 0.4614, 0.8138], ["O", 0.671, 0.6585, 0.7367], ["O", 0.4125, 0.6298, 0.7905], ["Ti", 0.8396, 0.9152, 0.8829], ["O", 0.655, 0.4698, 0.8365], ["Be", 0.3138, 0.4917, 0.6912], ["N", 0.8265, 0.6623, 0.6786], ["Ti", 0.4435, 0.0259, 0.8201], ["O", 0.8292, 0.203, 0.9617], ["Be", 0.0143, 0.6562, 0.8791], ["O", 0.02, 0.9931, 0.9612], ["O", 0.0732, 0.7318, 0.8487], ["Ti", 0.4965, 0.5166, 0.8128], ["Be", 0.5964, 0.2223, 0.7751], ["N", 0.1956, 0.8484, 0.9598], ["Ti", 0.4393, 0.1658, 0.7135], ["O", 0.6433, 0.1623, 0.8063], ["Ti", 0.1254, 0.7312, 0.8101], ["Ti", 0.7928, 0.3121, 0.7129], ["O", 0.6171, 0.2154, 0.7366], ["Ti", 0.2519, 0.1239, 0.8766], ["O", 0.3361, 0.6814, 0.9613], ["O", 0.3183, 0.6484, 0.6779], ["O", 0.9655, 0.1033, 0.9051], ["O", 0.1602, 0.1272, 0.785], ["Be", 0.8816, 0.3835, 0.8905], ["O", 0.0228, 0.4989, 0.963], ["O", 0.0785, 0.7025, 0.9114], ["O", 0.1112, 0.578, 0.7877], ["Ti", 0.7642, 0.5728, 0.7638], ["Be", 0.8273, 0.7461, 0.8127], ["O", 0.8884, 0.6369, 0.7993], ["Be", 0.747, 0.9899, 0.698], ["N", 0.32, 0.1407, 0.6788], ["O", 0.6673, 0.8149, 0.9624], ["O", 0.8439, 0.5126, 0.7313], ["N", 0.8417, 0.1572, 0.6829], ["O", 0.3488, 0.242, 0.7401], ["Be", 0.076, 0.9587, 0.7811], ["N", 0.4816, 0.5144, 0.6796], ["O", 0.8136, 0.2326, 0.875], ["Ti", 0.155, 0.9686, 0.6978], ["O", 0.5277, 0.5138, 0.96], ["Be", 0.6756, 0.1899, 0.956], ["O", 0.0799, 0.3132, 0.8572], ["N", 0.3862, 0.8982, 0.9079], ["N", 0.6625, 0.8385, 0.9012], ["O", 0.1491, 0.8676, 0.7809], ["Ti", 0.7301, 0.5747, 0.8714], ["Be", 0.6547, 0.8719, 0.8271], ["Ti", 0.0202, 0.813, 0.9376], ["O", 0.4065, 0.3661, 0.7906], ["O", 0.1192, 0.3021, 0.9611], ["O", 0.3345, 0.8227, 0.8134], ["Be", 0.9922, 0.3569, 0.9466], ["O", 0.2799, 0.4731, 0.7279], ["Be", 0.9655, 0.2428, 0.8876], ["O", 0.0413, 0.1679, 0.7291], ["Ti", 0.3511, 0.8207, 0.7073], ["O", 0.5229, 0.0441, 0.9625], ["N", 0.4464, 0.7715, 0.738], ["Ti", 0.2704, 0.5996, 0.7577], ["Ti", 0.2535, 0.722, 0.9276], ["O", 0.6422, 0.9092, 0.7934], ["O", 0.0157, 0.0259, 0.6772], ["O", 0.3992, 0.4541, 0.8506], ["Ti", 0.9757, 0.6559, 0.702], ["O", 0.1675, 0.0049, 0.9122], ["N", 0.8447, 0.6882, 0.96], ["Ti", 0.2591, 0.4595, 0.872], ["O", 0.0231, 0.8219, 0.7286], ["O", 0.4265, 0.1255, 0.7856], ["Be", 0.171, 0.8368, 0.7457], ["O", 0.1753, 0.6907, 0.7329], ["Ti", 0.1289, 0.1655, 0.9329], ["Be", 0.3403, 0.2013, 0.7794], ["O", 0.882, 0.3963, 0.8243], ["N", 0.4657, 0.1858, 0.9056], ["O", 0.1702, 0.393, 0.7795], ["N", 0.3097, 0.9734, 0.7255], ["N", 0.3327, 0.1919, 0.9588], ["O", 0.6639, 0.3262, 0.9614], ["N", 0.9349, 0.2007, 0.8055], ["Ti", 0.9969, 0.0781, 0.8187], ["O", 0.9711, 0.4922, 0.6794], ["O", 0.2284, 0.5618, 0.8383], ["O", 0.1653, 0.3333, 0.6769]]}, "structure_after_r2scan": {"lattice_angstrom": [[9.228, 5.328, 0.0], [-9.228, 5.328, 0.0], [0.0, 0.0, 42.867]], "sites_fractional": [["Si", 0.9927, 0.494, 0.6401], ["Si", 0.1625, 0.827, 0.6372], ["Si", 0.9997, 0.0005, 0.6383], ["Si", 0.1638, 0.3303, 0.6382], ["Si", 0.3276, 0.6604, 0.6391], ["Si", 0.3292, 0.1611, 0.6395], ["Si", 0.4931, 0.4963, 0.6398], ["Si", 0.6657, 0.833, 0.6382], ["Si", 0.4945, 0.9922, 0.6403], ["Si", 0.6593, 0.3246, 0.6415], ["Si", 0.8302, 0.6621, 0.6381], ["Si", 0.8307, 0.1627, 0.6422], ["C", 0.1615, 0.6596, 0.6245], ["C", 0.3311, 0.9953, 0.6243], ["C", 0.1654, 0.165, 0.6238], ["C", 0.329, 0.4965, 0.624], ["C", 0.4963, 0.828, 0.625], ["C", 0.4968, 0.3302, 0.6259], ["C", 0.6633, 0.6642, 0.6248], ["C", 0.8319, 0.9988, 0.6248], ["C", 0.6629, 0.1606, 0.6263], ["C", 0.8271, 0.4932, 0.625], ["C", 0.9967, 0.8316, 0.6241], ["C", 0.9953, 0.3295, 0.6255], ["Si", 0.1656, 0.6648, 0.5805], ["Si", 0.3334, 0.9995, 0.5805], ["Si", 0.1668, 0.1665, 0.5803], ["Si", 0.3325, 0.4993, 0.5803], ["Si", 0.4992, 0.8324, 0.5807], ["Si", 0.4996, 0.3328, 0.5812], ["Si", 0.6659, 0.6661, 0.5806], ["Si", 0.8332, 0.0003, 0.5807], ["Si", 0.6662, 0.1655, 0.5816], ["Si", 0.8318, 0.4981, 0.5809], ["Si", 0.9993, 0.8333, 0.5803], ["Si", 0.9985, 0.3325, 0.5811], ["C", 0.1667, 0.5, 0.566], ["C", 0.3333, 0.8333, 0.566], ["C", 0.1667, 1.0, 0.566], ["C", 0.3333, 0.3333, 0.566], ["C", 0.5, 0.6667, 0.566], ["C", 0.5, 0.1667, 0.566], ["C", 0.6667, 0.5, 0.566], ["C", 0.8333, 0.8333, 0.566], ["C", 0.6667, 1.0, 0.566], ["C", 0.8333, 0.3333, 0.566], ["C", 0.0, 0.6667, 0.566], ["C", 0.0, 0.1667, 0.566], ["Si", 0.1667, 0.5, 0.5218], ["Si", 0.3333, 0.8333, 0.5218], ["Si", 0.1667, 1.0, 0.5218], ["Si", 0.3333, 0.3333, 0.5218], ["Si", 0.5, 0.6667, 0.5218], ["Si", 0.5, 0.1667, 0.5218], ["Si", 0.6667, 0.5, 0.5218], ["Si", 0.8333, 0.8333, 0.5218], ["Si", 0.6667, 1.0, 0.5218], ["Si", 0.8333, 0.3333, 0.5218], ["Si", 0.0, 0.6667, 0.5218], ["Si", 0.0, 0.1667, 0.5218], ["C", 0.1667, 0.6667, 0.5071], ["C", 0.3333, 0.0, 0.5071], ["C", 0.1667, 0.1667, 0.5071], ["C", 0.3333, 0.5, 0.5071], ["C", 0.5, 0.8333, 0.5071], ["C", 0.5, 0.3333, 0.5071], ["C", 0.6667, 0.6667, 0.5071], ["C", 0.8333, 0.0, 0.5071], ["C", 0.6667, 0.1667, 0.5071], ["C", 0.8333, 0.5, 0.5071], ["C", 0.0, 0.8333, 0.5071], ["C", 0.0, 0.3333, 0.5071], ["Si", 0.1667, 0.6667, 0.4631], ["Si", 0.3333, 0.0, 0.4631], ["Si", 0.1667, 0.1667, 0.4631], ["Si", 0.3333, 0.5, 0.4631], ["Si", 0.5, 0.8333, 0.4631], ["Si", 0.5, 0.3333, 0.4631], ["Si", 0.6667, 0.6667, 0.4631], ["Si", 0.8333, 0.0, 0.4631], ["Si", 0.6667, 0.1667, 0.4631], ["Si", 0.8333, 0.5, 0.4631], ["Si", 0.0, 0.8333, 0.4631], ["Si", 0.0, 0.3333, 0.4631], ["C", 1.0, 0.5, 0.4485], ["C", 0.1667, 0.8333, 0.4485], ["C", 0.0, 0.0, 0.4485], ["C", 0.1667, 0.3333, 0.4485], ["C", 0.3333, 0.6667, 0.4485], ["C", 0.3333, 0.1667, 0.4485], ["C", 0.5, 0.5, 0.4485], ["C", 0.6667, 0.8333, 0.4485], ["C", 0.5, 1.0, 0.4485], ["C", 0.6667, 0.3333, 0.4485], ["C", 0.8333, 0.6667, 0.4485], ["C", 0.8333, 0.1667, 0.4485], ["Si", 1.0, 0.5, 0.4043], ["Si", 0.1667, 0.8333, 0.4043], ["Si", 0.0, 0.0, 0.4043], ["Si", 0.1667, 0.3333, 0.4043], ["Si", 0.3333, 0.6667, 0.4043], ["Si", 0.3333, 0.1667, 0.4043], ["Si", 0.5, 0.5, 0.4043], ["Si", 0.6667, 0.8333, 0.4043], ["Si", 0.5, 1.0, 0.4043], ["Si", 0.6667, 0.3333, 0.4043], ["Si", 0.8333, 0.6667, 0.4043], ["Si", 0.8333, 0.1667, 0.4043], ["C", 0.1667, 0.6667, 0.3896], ["C", 0.3333, 0.0, 0.3896], ["C", 0.1667, 0.1667, 0.3896], ["C", 0.3333, 0.5, 0.3896], ["C", 0.5, 0.8333, 0.3896], ["C", 0.5, 0.3333, 0.3896], ["C", 0.6667, 0.6667, 0.3896], ["C", 0.8333, 0.0, 0.3896], ["C", 0.6667, 0.1667, 0.3896], ["C", 0.8333, 0.5, 0.3896], ["C", 0.0, 0.8333, 0.3896], ["C", 0.0, 0.3333, 0.3896], ["H", 0.1667, 0.6667, 0.3647], ["H", 0.3333, 0.0, 0.3647], ["H", 0.1667, 0.1667, 0.3647], ["H", 0.3333, 0.5, 0.3647], ["H", 0.5, 0.8333, 0.3647], ["H", 0.5, 0.3333, 0.3647], ["H", 0.6667, 0.6667, 0.3647], ["H", 0.8333, 0.0, 0.3647], ["H", 0.6667, 0.1667, 0.3647], ["H", 0.8333, 0.5, 0.3647], ["H", 0.0, 0.8333, 0.3647], ["H", 0.0, 0.3333, 0.3647], ["Si", 0.0057, 0.5042, 0.0002], ["Si", 0.1755, 0.838, 0.0002], ["Si", 0.0043, 0.9998, 0.9998], ["Si", 0.1613, 0.3313, 0.9998], ["Si", 0.3347, 0.6705, 0.9992], ["Si", 0.3356, 0.1751, 0.9993], ["Si", 0.5061, 0.505, 0.9988], ["Si", 0.6684, 0.8333, 1.0], ["Si", 0.5048, 0.0079, 0.001], ["Si", 0.669, 0.34, 0.9997], ["Si", 0.8374, 0.6709, 0.0004], ["Si", 0.8363, 0.1745, 0.0002], ["C", 0.1707, 0.6706, 0.0152], ["C", 0.3378, 0.0075, 0.0145], ["C", 0.1673, 0.1688, 0.0145], ["C", 0.3341, 0.5007, 0.0121], ["C", 0.5027, 0.8376, 0.0138], ["C", 0.5026, 0.3386, 0.0144], ["C", 0.6692, 0.669, 0.0153], ["C", 0.8365, 0.0038, 0.0127], ["C", 0.6702, 0.1722, 0.0155], ["C", 0.8368, 0.5037, 0.0141], ["C", 0.0054, 0.836, 0.0149], ["C", 0.0014, 0.3361, 0.0158], ["Si", 0.1672, 0.6673, 0.0588], ["Si", 0.334, 0.0015, 0.0587], ["Si", 0.1667, 0.1669, 0.0586], ["Si", 0.3332, 0.4997, 0.0578], ["Si", 0.5003, 0.834, 0.0584], ["Si", 0.5004, 0.3342, 0.0585], ["Si", 0.6669, 0.6664, 0.0588], ["Si", 0.8339, 0.0007, 0.0581], ["Si", 0.6674, 0.1678, 0.059], ["Si", 0.8337, 0.5005, 0.0584], ["Si", 0.001, 0.8335, 0.0588], ["Si", 0.0, 0.3335, 0.0591], ["C", 0.1667, 0.5, 0.0733], ["C", 0.3333, 0.8333, 0.0733], ["C", 0.1667, 1.0, 0.0733], ["C", 0.3333, 0.3333, 0.0733], ["C", 0.5, 0.6667, 0.0733], ["C", 0.5, 0.1667, 0.0733], ["C", 0.6667, 0.5, 0.0733], ["C", 0.8333, 0.8333, 0.0733], ["C", 0.6667, 1.0, 0.0733], ["C", 0.8333, 0.3333, 0.0733], ["C", 0.0, 0.6667, 0.0733], ["C", 0.0, 0.1667, 0.0733], ["Si", 0.1667, 0.5, 0.1175], ["Si", 0.3333, 0.8333, 0.1175], ["Si", 0.1667, 1.0, 0.1175], ["Si", 0.3333, 0.3333, 0.1175], ["Si", 0.5, 0.6667, 0.1175], ["Si", 0.5, 0.1667, 0.1175], ["Si", 0.6667, 0.5, 0.1175], ["Si", 0.8333, 0.8333, 0.1175], ["Si", 0.6667, 1.0, 0.1175], ["Si", 0.8333, 0.3333, 0.1175], ["Si", 0.0, 0.6667, 0.1175], ["Si", 0.0, 0.1667, 0.1175], ["C", 0.1667, 0.6667, 0.1322], ["C", 0.3333, 0.0, 0.1322], ["C", 0.1667, 0.1667, 0.1322], ["C", 0.3333, 0.5, 0.1322], ["C", 0.5, 0.8333, 0.1322], ["C", 0.5, 0.3333, 0.1322], ["C", 0.6667, 0.6667, 0.1322], ["C", 0.8333, 0.0, 0.1322], ["C", 0.6667, 0.1667, 0.1322], ["C", 0.8333, 0.5, 0.1322], ["C", 0.0, 0.8333, 0.1322], ["C", 0.0, 0.3333, 0.1322], ["Si", 0.1667, 0.6667, 0.1762], ["Si", 0.3333, 0.0, 0.1762], ["Si", 0.1667, 0.1667, 0.1762], ["Si", 0.3333, 0.5, 0.1762], ["Si", 0.5, 0.8333, 0.1762], ["Si", 0.5, 0.3333, 0.1762], ["Si", 0.6667, 0.6667, 0.1762], ["Si", 0.8333, 0.0, 0.1762], ["Si", 0.6667, 0.1667, 0.1762], ["Si", 0.8333, 0.5, 0.1762], ["Si", 0.0, 0.8333, 0.1762], ["Si", 0.0, 0.3333, 0.1762], ["C", 1.0, 0.5, 0.1908], ["C", 0.1667, 0.8333, 0.1908], ["C", 0.0, 0.0, 0.1908], ["C", 0.1667, 0.3333, 0.1908], ["C", 0.3333, 0.6667, 0.1908], ["C", 0.3333, 0.1667, 0.1908], ["C", 0.5, 0.5, 0.1908], ["C", 0.6667, 0.8333, 0.1908], ["C", 0.5, 1.0, 0.1908], ["C", 0.6667, 0.3333, 0.1908], ["C", 0.8333, 0.6667, 0.1908], ["C", 0.8333, 0.1667, 0.1908], ["Si", 1.0, 0.5, 0.2349], ["Si", 0.1667, 0.8333, 0.2349], ["Si", 0.0, 0.0, 0.2349], ["Si", 0.1667, 0.3333, 0.2349], ["Si", 0.3333, 0.6667, 0.2349], ["Si", 0.3333, 0.1667, 0.2349], ["Si", 0.5, 0.5, 0.2349], ["Si", 0.6667, 0.8333, 0.2349], ["Si", 0.5, 1.0, 0.2349], ["Si", 0.6667, 0.3333, 0.2349], ["Si", 0.8333, 0.6667, 0.2349], ["Si", 0.8333, 0.1667, 0.2349], ["C", 0.1667, 0.6667, 0.2497], ["C", 0.3333, 0.0, 0.2497], ["C", 0.1667, 0.1667, 0.2497], ["C", 0.3333, 0.5, 0.2497], ["C", 0.5, 0.8333, 0.2497], ["C", 0.5, 0.3333, 0.2497], ["C", 0.6667, 0.6667, 0.2497], ["C", 0.8333, 0.0, 0.2497], ["C", 0.6667, 0.1667, 0.2497], ["C", 0.8333, 0.5, 0.2497], ["C", 0.0, 0.8333, 0.2497], ["C", 0.0, 0.3333, 0.2497], ["H", 0.1667, 0.6667, 0.2746], ["H", 0.3333, 0.0, 0.2746], ["H", 0.1667, 0.1667, 0.2746], ["H", 0.3333, 0.5, 0.2746], ["H", 0.5, 0.8333, 0.2746], ["H", 0.5, 0.3333, 0.2746], ["H", 0.6667, 0.6667, 0.2746], ["H", 0.8333, 0.0, 0.2746], ["H", 0.6667, 0.1667, 0.2746], ["H", 0.8333, 0.5, 0.2746], ["H", 0.0, 0.8333, 0.2746], ["H", 0.0, 0.3333, 0.2746], ["N", 0.1467, 0.8108, 0.6771], ["Ti", 0.6571, 0.6579, 0.6947], ["O", 0.8651, 0.513, 0.8819], ["O", 0.6781, 0.6675, 0.7931], ["O", 0.8781, 0.2666, 0.7418], ["O", 0.8047, 0.9911, 0.8437], ["O", 0.6084, 0.5243, 0.9051], ["O", 0.6493, 0.3041, 0.6798], ["O", 0.5183, 0.752, 0.8432], ["O", 0.9318, 0.9017, 0.7979], ["O", 0.6841, 0.3981, 0.7812], ["N", 0.2821, 0.2975, 0.9045], ["O", 0.7564, 0.9661, 0.7339], ["Be", 0.462, 0.0542, 0.8802], ["Ti", 0.4572, 0.3356, 0.9271], ["Ti", 0.5015, 0.8259, 0.8832], ["O", 0.0063, 0.3772, 0.9108], ["O", 0.6779, 0.8399, 0.6777], ["Ti", 0.2074, 0.2922, 0.7496], ["O", 0.5596, 0.0087, 0.8587], ["O", 0.3334, 0.6361, 0.897], ["Ti", 0.6925, 0.6904, 0.9364], ["O", 0.8711, 0.7803, 0.9064], ["O", 0.4829, 0.9672, 0.6787], ["Ti", 0.7853, 0.1778, 0.8331], ["Ti", 0.0658, 0.4086, 0.8149], ["Be", 0.0224, 0.1818, 0.6912], ["Ti", 0.6179, 0.8007, 0.7605], ["Ti", 0.3593, 0.0318, 0.9357], ["N", 0.3589, 0.0716, 0.851], ["O", 0.0858, 0.056, 0.8551], ["Be", 0.3765, 0.6971, 0.8216], ["Be", 0.8834, 0.1253, 0.7413], ["O", 0.7996, 0.7472, 0.8502], ["Be", 0.7832, 0.4611, 0.8137], ["O", 0.6697, 0.6534, 0.737], ["O", 0.416, 0.6312, 0.7906], ["Ti", 0.8431, 0.9156, 0.8833], ["O", 0.6601, 0.4671, 0.8366], ["Be", 0.3137, 0.4895, 0.691], ["N", 0.8257, 0.6598, 0.6785], ["Ti", 0.4466, 0.0268, 0.8202], ["O", 0.8291, 0.2032, 0.9617], ["Be", 0.0169, 0.6547, 0.8793], ["O", 0.0212, 0.9922, 0.9614], ["O", 0.0758, 0.7325, 0.8492], ["Ti", 0.4993, 0.5204, 0.8128], ["Be", 0.5994, 0.2211, 0.7751], ["N", 0.1959, 0.8479, 0.9598], ["Ti", 0.4388, 0.1624, 0.7137], ["O", 0.647, 0.1602, 0.8061], ["Ti", 0.1284, 0.7317, 0.8105], ["Ti", 0.7929, 0.3089, 0.7126], ["O", 0.6174, 0.2133, 0.7364], ["Ti", 0.2562, 0.124, 0.8773], ["O", 0.3355, 0.6798, 0.9613], ["O", 0.3182, 0.6471, 0.6779], ["O", 0.9702, 0.1044, 0.9053], ["O", 0.1632, 0.1272, 0.7857], ["Be", 0.8851, 0.3826, 0.8911], ["O", 0.0225, 0.498, 0.9631], ["O", 0.0806, 0.702, 0.9116], ["O", 0.1166, 0.5791, 0.788], ["Ti", 0.7678, 0.5714, 0.7638], ["Be", 0.8299, 0.7446, 0.8131], ["O", 0.8906, 0.6352, 0.7994], ["Be", 0.7473, 0.9869, 0.6977], ["N", 0.3194, 0.1387, 0.6792], ["O", 0.6666, 0.8127, 0.9622], ["O", 0.8449, 0.5107, 0.7311], ["N", 0.8427, 0.1551, 0.6829], ["O", 0.3485, 0.2395, 0.7404], ["Be", 0.0803, 0.9591, 0.782], ["N", 0.4829, 0.5146, 0.6796], ["O", 0.8194, 0.2322, 0.8752], ["Ti", 0.1537, 0.9665, 0.6981], ["O", 0.5289, 0.5127, 0.9602], ["Be", 0.6751, 0.1894, 0.9562], ["O", 0.087, 0.3141, 0.8579], ["N", 0.3875, 0.8982, 0.9079], ["N", 0.6656, 0.8402, 0.9009], ["O", 0.153, 0.8678, 0.781], ["Ti", 0.732, 0.5716, 0.8713], ["Be", 0.6578, 0.8727, 0.8273], ["Ti", 0.0213, 0.8118, 0.9379], ["O", 0.4113, 0.3678, 0.791], ["O", 0.1202, 0.3009, 0.9613], ["O", 0.337, 0.8224, 0.8142], ["Be", 0.9917, 0.3554, 0.947], ["O", 0.2801, 0.4702, 0.7277], ["Be", 0.9717, 0.2437, 0.888], ["O", 0.0421, 0.1656, 0.7288], ["Ti", 0.3524, 0.8187, 0.7071], ["O", 0.5224, 0.0435, 0.9626], ["N", 0.4486, 0.7681, 0.7378], ["Ti", 0.2728, 0.5986, 0.7575], ["Ti", 0.2544, 0.7213, 0.9279], ["O", 0.6459, 0.9078, 0.7935], ["O", 0.0171, 0.0233, 0.677], ["O", 0.4079, 0.4581, 0.8512], ["Ti", 0.9738, 0.6526, 0.7014], ["O", 0.1701, 0.0039, 0.9125], ["N", 0.8457, 0.6876, 0.9601], ["Ti", 0.2653, 0.4617, 0.8722], ["O", 0.0252, 0.8189, 0.7288], ["O", 0.4302, 0.1266, 0.7856], ["Be", 0.1713, 0.8334, 0.7459], ["O", 0.1802, 0.6898, 0.7332], ["Ti", 0.1314, 0.164, 0.9336], ["Be", 0.3432, 0.2026, 0.7797], ["O", 0.8873, 0.3977, 0.8243], ["N", 0.4674, 0.1844, 0.906], ["O", 0.1747, 0.3938, 0.7796], ["N", 0.3101, 0.9705, 0.7257], ["N", 0.332, 0.1893, 0.9587], ["O", 0.6622, 0.325, 0.9615], ["N", 0.9408, 0.2023, 0.8064], ["Ti", 0.9999, 0.0759, 0.8197], ["O", 0.9742, 0.4939, 0.6789], ["O", 0.234, 0.561, 0.8382], ["O", 0.166, 0.3318, 0.6768]]}, "definitions": "The barrier for holes is the channel's valence edge less the insulator's, and that for electrons is the insulator's conduction edge less the channel's. By our own rule, the glass's valence edge passes over one filled level for every 20 anions, which in oxides usually puts it 0.2 to 0.7 eV under the highest, and with nitrogen can put it further. Its conduction edge passes over up to as many empty levels that are spread over fewer than ten atoms.", "run_times": ["r²SCAN and HSE06 on the channel's crystal (8 atoms): 8 s on 16 vCPUs (Intel Xeon).", "melt, quench and vibrations of the glass with PET-MAD, 6 runs (118 atoms): 3,501 to 4,304 s each on 4 vCPUs (AMD EPYC).", "r²SCAN relaxation of the glass in the DFT code, 6 runs (118 atoms): 172 to 465 s each on 16 vCPUs (AMD EPYC, Intel Xeon).", "levels of the glass in the DFT code, once with HSE06 and twice with dielectric-dependent PBE0, 6 runs (118 atoms): 264 to 665 s each on 16 vCPUs (AMD EPYC, Intel Xeon).", "melt and quench of the insulator on the channel with PET-MAD, 10 runs (289 atoms): 731 to 1,767 s each on 16 vCPUs (AMD EPYC, Intel Xeon).", "r²SCAN relaxation of the stack in the DFT code, 10 runs (385 atoms): 224 to 395 s each on 16 vCPUs (Intel Xeon)."]}